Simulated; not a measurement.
{"material": "amorphous Ge₃₁Sb₁₆As₁₁Se₄₂", "family": "infrared chalcogenide glasses", "design": {"base": "Se", "second": "Ge", "second_percent": 31, "third": "Sb", "third_percent": 16, "fourth": "As", "fourth_percent": 11}, "nominal_atomic_percent": {"As": 11.0, "Ge": 31.0, "Sb": 16.0, "Se": 42.0}, "method": "A learned potential (a NEP) cooled 6 melts of about 100 atoms (starting temperature 1200 K) at 0.7 K/ps, under 0.3 GPa, and another, PET-MAD, annealed them. r²SCAN+rVV10 then relaxed each glass's atoms and volume at 0 K. The melts were cooled under a load, which was chosen to bring six trial glasses near their measured densities. So fast a quench leaves more disorder than a real glass has, and the composition may really crystallise or unmix. The cells were relaxed in r²SCAN+rVV10 at one k-point, without spin, first by VASP and then more tightly by our DFT code, which moved a cell's atoms by up to 0.80 Å. The density, the neighbours, the spectrum and HSE06's levels are our DFT code's, of the cells as it left them. The moduli, the formation energy and any dielectric constant are VASP's, of the cells as VASP had left them. A cell counts as relaxed if no force is over 0.15 eV/Å. A learned potential proposes how the ions follow a strain or a field, and directions in which it slides are pinned. That can leave one cell's modulus a fifth too high. The moduli are Voigt's averages, an upper bound. Neighbours are counted within 0.4 Å of the sum of their covalent radii but not across four-membered rings, and their means are over the atoms. The mean bond length averages each kind of bond's median. The formation energy is from the elements' crystals and molecules, whose runs had their own cutoff and k-meshes, with no correction. The electrons' responses are plain r²SCAN's. The spectrum is our DFT code's, of independent electrons on a 2×2×2 mesh, with the empty bands raised by HSE06's shift. Tauc's line is fitted where α is 100,000 to 400,000 per cm. The index is at 1550 nm, from that spectrum alone. The index leaves out the defects' absorption, below the Tauc gap or under 0.25 eV in r²SCAN. From that cut up to the foot of the range of Tauc's fit, or to 0.2 eV above the cut if that is higher, ε₂ is capped by a curve of Tauc's form, (1 − cut/E)², which is scaled to meet the spectrum there, so that ε₂ falls to zero with no step. That shape is a choice. The index's standard error holds the cut and the cap still. A nearly gapless cell's index can be a fifth from the others'. In plain r²SCAN the mean gap of the cells is 0.63 eV at Γ, but 0.48 eV on the spectrum's mesh, so a gap at Γ can overstate a cell's band gap.", "check_against_measurements": {"summary": "Against measurements on chalcogenide films and glasses, this method's mean error, and its root-mean-square error in a change, were: density 3% low and 4% (32 cases, and 1 with no value); Young's modulus 14% low and 20% (32 cases); index 7% high and 11% (18 cases); dielectric constant κ 4% high and 24% (8 cases, and 2 with no value); Tauc gap 22% low and 29% (27 cases). Over amorphous materials of all sorts, they were 1% high and 2% for 50 bond lengths, and 1% high and 13% for 53 coordination numbers. Between like materials the Tauc gap did no better than predicting no change. There were too few cases to judge dielectric constant κ. No formation energy or thermal conductivity was compared. The check didn't have the cap on the spectrum, or our DFT code's relaxation, spectra and levels, so the errors with those are untested.", "properties": {"density": {"bar": "met", "least_change_taken_as_resolved": "10%"}, "Young's modulus": {"bar": "missed, with an error in a change of 20%, against a bar of 13% and 44% for predicting no change", "least_change_taken_as_resolved": "22%"}, "refractive index": {"bar": "missed, with an error in a change of 11%, against a bar of 3.5% and 22% for predicting no change", "least_change_taken_as_resolved": "13%"}, "mean bond length": {"bar": "missed, with an error in a change of 2.7% among films, against a bar of 2% and 22% for predicting no change", "least_change_taken_as_resolved": "4%"}, "mean coordination number": {"bar": "missed, with an error in a change of 13% (15% among films), against a bar of 10% and 69% for predicting no change", "least_change_taken_as_resolved": "17%"}}, "failed": {"Tauc gap, between like materials": "an error in a change of 29%, against a bar of 9% and 24% for predicting no change"}}, "density_g_per_cm3": {"mean": 4.962, "standard_error": 0.028, "cells": 6}, "youngs_modulus_gpa": null, "refractive_index": {"mean": 3.756, "standard_error": 0.086, "cells": 6}, "tauc_gap_ev": {"mean": 0.712, "standard_error": 0.095, "cells": 6}, "mean_coordination": {"mean": 2.933, "standard_error": 0.022, "cells": 6}, "mean_bond_length_angstrom": {"mean": 2.522, "standard_error": 0.005, "cells": 6}, "formation_energy_ev_per_atom": {"mean": -0.084, "standard_error": 0.003, "cells": 6}, "reuss_lower_bound_on_youngs_modulus_gpa": null, "neighbours": {"As": {"As": {"number": 0.636, "median_distance_angstrom": 2.479}, "Ge": {"number": 1.576, "median_distance_angstrom": 2.478}, "Sb": {"number": 0.712, "median_distance_angstrom": 2.708}, "Se": {"number": 0.182, "median_distance_angstrom": 2.418}}, "Ge": {"As": {"number": 0.559, "median_distance_angstrom": 2.478}, "Ge": {"number": 0.591, "median_distance_angstrom": 2.523}, "Sb": {"number": 0.355, "median_distance_angstrom": 2.719}, "Se": {"number": 2.242, "median_distance_angstrom": 2.419}}, "Sb": {"As": {"number": 0.49, "median_distance_angstrom": 2.708}, "Ge": {"number": 0.688, "median_distance_angstrom": 2.719}, "Sb": {"number": 0.562, "median_distance_angstrom": 2.914}, "Se": {"number": 1.365, "median_distance_angstrom": 2.653}}, "Se": {"As": {"number": 0.048, "median_distance_angstrom": 2.418}, "Ge": {"number": 1.655, "median_distance_angstrom": 2.419}, "Sb": {"number": 0.52, "median_distance_angstrom": 2.653}}}, "spectrum": {"note": "Near and below the gap it includes the defect states that so fast a quench leaves. There one cell's transition can dominate, and so coarse a mesh can exaggerate it.", "photon_energy_ev": [0.2, 0.7, 1.2, 1.7, 2.2, 2.7, 3.2, 3.7], "epsilon_2": [0.0, 0.642, 4.628, 6.677, 8.841, 10.434, 11.845, 12.468]}, "each_cells_hse06_gap_between_levels_at_gamma_ev": [1.048, 0.591, 0.919, 0.973, 0.941, 0.871], "hse06_shift_of_the_spectrum_ev": 0.315, "each_cells_refractive_index": [3.598, 4.076, 3.882, 3.486, 3.703, 3.76], "notes_on_the_results": {"why_null": "Values of youngs_modulus_gpa and reuss_lower_bound_on_youngs_modulus_gpa that aren't known to be sound are left out.", "remarks": ["Cell 2 gave no response to a field. The electrons didn't reach self-consistency.", "Cell 3 gave no response to a field. As VASP had left it, its Born charges missed their sum rule by over 0.1 e an atom, as a stalled run's can, and it is left out.", "Cell 4 gave no response to a field. As VASP had left it, its ε∞ was very uneven or far too large, as a level in the gap can make it, and is left out.", "HSE06's highest filled and lowest empty levels at Γ may be a defect's.", "HSE06's shift is how much further apart it puts the six levels on each side of the gap, on average, than r²SCAN does.", "Tauc's line is fitted to the cells' mean r²SCAN spectrum of independent electrons, raised by HSE06's shift, where α is 100,000 to 400,000 cm⁻¹.", "The cells that have a spectrum have a mean density of 4.962 g/cm³.", "These cells' mean spectrum absorbs at the index's wavelength (α is about 10,000 cm⁻¹, before any cap), so that figure is the real part.", "The index depends on the place and the shape of its cut. With a linear ramp from 0.2 eV below the cut to 0.2 eV above it, in place of the cap, it would be 3.851."]}, "run_times": ["melt and quench on a learned NEP in LAMMPS, and an anneal on PET-MAD-S 1.6, 6 runs (97 to 103 atoms): 736 to 788 s each on 4 vCPUs (Intel Xeon).", "r²SCAN+rVV10 relaxation in our DFT code, 6 runs (97 to 103 atoms): 71 to 252 s each on 8 vCPUs (AMD EPYC, Intel Xeon).", "r²SCAN optical spectrum and HSE06 levels in our DFT code, 6 runs (97 to 103 atoms): 98 to 306 s each on 16 vCPUs (AMD EPYC, Intel Xeon)."]}